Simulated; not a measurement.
{"formula": "BiPdSe", "space_group": "P2_13", "property": "electron–phonon coupling and superconductivity", "method": {"name": "Harmonic phonons and their coupling to the electrons by linear response in PBEsol, with spin–orbit coupling, and then the isotropic Eliashberg equations, with an assumed μ* of 0.13, the conventional value (arXiv:cond-mat/9604124), which we take at the phonons' root mean square energy", "program": "dft", "known_error": "In our tests on 11 heavy superconductors it gave 0.4 to 3.4 times the measured transition temperatures, and typically 0.8 times."}, "notes": ["The mesh of phonons stands for a supercell 11 Å wide. The electrons' smearing of 0.4 eV, with which the phonons were calculated, can hide a weak charge-density wave. For the sums over the Fermi surface, the phonons and their coupling were interpolated onto a much denser mesh.", "A transition temperature of zero means that none was found down to 0.1 K.", "Our own script gets the gap at 0 K, which is Δ and not 2Δ, from the isotropic transition by Mitrović's fit, the coherence length from that gap, and the penetration depth from λ and the plasma energy, as means over directions for a crystal without defects.", "It's in PBEsol since we don't run r²SCAN's linear response with spin–orbit coupling."], "caution": "Some of these results are doubtful; see the notes after them.", "values": {"electron_phonon_coupling_lambda": 0.4, "lambda_by_the_element_that_moves": {"Bi": 0.16, "Pd": 0.12, "Se": 0.12}, "three_lowest_branches_share_of_lambda_percent": 13, "most_strongly_coupled_share_of_the_zone_that_gives_half_of_lambda_percent": 46, "superconducting_temperature_K": 0.21, "superconducting_temperature_at_other_mu_star_K": {"0.10": 0.49, "0.16": 0}, "superconducting_temperature_anisotropic_K": 0.25, "superconducting_temperature_by_mcmillans_formula_K": 0.25, "superconducting_temperature_by_allen_and_dynes_formula_K": 0.25, "superconducting_gap_meV": 0.032, "london_penetration_depth_nm": 79, "coherence_length_nm": 1900, "sommerfeld_coefficient_with_phonon_enhancement_mJ_per_K2_per_mol_of_formula_units": 4.7, "states_of_both_spins_at_fermi_level_per_eV_per_atom": 0.48, "plasma_energy_eV": 3.0, "root_mean_square_fermi_speed_1e6_m_per_s": 0.39, "coupling_weighted_logarithmic_mean_phonon_energy_meV": 11, "coupling_weighted_root_mean_square_phonon_energy_meV": 14, "lambda_times_mean_square_phonon_energy_meV2": 79, "phonon_energy_below_which_half_of_lambda_lies_meV": 13, "highest_phonon_energy_meV": 22}, "measured": ["Measured: superconducting temperature 1 K."], "structure": {"cell": {"a": 6.497}, "sites": [["Bi", "4a", 0.3719, 0.3719, 0.3719], ["Pd", "4a", 0.0105, 0.0105, 0.0105], ["Se", "4a", 0.6184, 0.6184, 0.6184]], "relaxed_in": "r²SCAN", "starting_structure": "a calculated one from the Materials Project"}, "ground_state": {"method": "r²SCAN", "program": "dft", "energy_above_hull_meV_per_atom": 0, "magnetic_order": "none"}, "notes_on_the_results": {"notes": ["The values aren't for the structure given, but for the one to which it relaxes again in PBEsol without spin–orbit coupling, where its volume is 3.4% smaller.", "The density of states is averaged over much less than 0.1 eV, and a mean over that range differs from it.", "The anisotropic transition temperature is from equations that let the gap vary over the Fermi surface, and follow the density of states away from the Fermi level. At a quarter of that temperature, the middle 90% of the states at the Fermi level have gaps of 0.026 to 0.043 meV, a spread of 49% of their mean. With a transition under 1 K, that spread is unsure, and isn't among the values.", "With an eighth of the points on the mesh for the Fermi surface, λ comes out within 1%, and the transition within 0.1 K. The full mesh's density of states is within 3% of the converged one. The phonons' own mesh wasn't refined. At q = (0.5, 0, 0) and q = (0.5, 0.5, 0.5) in the reciprocal axes of the cell that is given, where a distortion would double the primitive cell, the phonons are merely interpolated, so an instability there could be missed."]}, "run_times": {"this_property": ["PBEsol single point, 2 runs (12 atoms): 11 s (32 k-points) and 39 s (432 k-points) on 4 vCPUs (Intel Xeon).", "PBEsol relaxation (12 atoms, 128 k-points, 6 steps): 35 s on 4 vCPUs (Intel Xeon).", "PBEsol+SOC DFPT electron–phonon coupling with its ground state, Boltzmann resistivity and Eliashberg equations (12 atoms, 108 k-points, 4-point q-mesh, 2,048-point fine k- and q-mesh): 83 min on 60 vCPUs (Intel Xeon).", "Together these used 83 vCPU-hours."]}}